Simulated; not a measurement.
{"formula": "VO2F", "space_group": "P1", "property": "Bader charges", "method": {"name": "r²SCAN, with Bader's analysis of the density", "program": "our DFT code", "known_error": "In our tests on over 100 crystals, our DFT code's and VASP's mean charges of an element differed by 0.01 e in the median, and by about 0.3 e at most, in perchlorates, where our DFT code's match a calculation with all the electrons."}, "notes": ["Sites are numbered by element in the order of the structure's list, and are given only where an element's atoms differ by 0.05 e or more.", "A Bader charge is not an oxidation state: in a salt it's usually smaller, and in an alloy it also counts how the atoms share the space.", "Our own script averages the atoms' charges, and gives any maximum of the density on a bond between two like atoms of a non-metal or metalloid to those atoms.", "The remaining notes are on the crystal's structure and ground state.", "The gap in r²SCAN is typically 20 to 30% too narrow, by our tests."], "structure": {"cell": {"a": 5.109, "b": 5.138, "c": 12.784, "alpha": 89.08, "beta": 90.17, "gamma": 60.06}, "sites": [["V", "1a", 0, 0, 0], ["V", "1a", 0.0139, 0.9757, 0.4928], ["V", "1a", 0.2408, 0.3665, 0.3301], ["V", "1a", 0.3263, 0.3626, 0.8288], ["V", "1a", 0.59, 0.7392, 0.1668], ["V", "1a", 0.6797, 0.6511, 0.6609], ["O", "1a", 0.0489, 0.2626, 0.4126], ["O", "1a", 0.1884, 0.0879, 0.9203], ["O", "1a", 0.2013, 0.6835, 0.4144], ["O", "1a", 0.2669, 0.9242, 0.5811], ["O", "1a", 0.2635, 0.7658, 0.0876], ["O", "1a", 0.3691, 0.5838, 0.7471], ["O", "1a", 0.3927, 0.0049, 0.2524], ["O", "1a", 0.6103, 0.2472, 0.9108], ["O", "1a", 0.6917, 0.908, 0.0812], ["O", "1a", 0.8501, 0.7728, 0.5813], ["O", "1a", 0.9393, 0.44, 0.7474], ["O", "1a", 0.9685, 0.5691, 0.2439], ["F", "1a", 0.0308, 0.6708, 0.915], ["F", "1a", 0.5148, 0.011, 0.747], ["F", "1a", 0.5393, 0.4267, 0.2514], ["F", "1a", 0.6214, 0.1109, 0.4163], ["F", "1a", 0.6938, 0.353, 0.5798], ["F", "1a", 0.8473, 0.3331, 0.0808]], "relaxed_in": "r²SCAN", "starting_structure": "a calculated one from the Materials Project"}, "values": {"mean_charges_e": {"V": 2.39, "O": -0.85, "F": -0.68}, "charges_of_unlike_sites_e": {"V1": 2.4, "V2": 2.38, "V3": 2.43, "V4": 2.38, "V5": 2.37, "V6": 2.39, "O1": -0.88, "O2": -0.8, "O3": -0.88, "O4": -0.83, "O5": -0.9, "O6": -0.83, "O7": -0.87, "O8": -0.85, "O9": -0.83, "O10": -0.86, "O11": -0.85, "O12": -0.85, "F1": -0.68, "F2": -0.68, "F3": -0.71, "F4": -0.71, "F5": -0.66, "F6": -0.66}, "mean_basin_volumes_Å3": {"V": 6.4, "O": 14.2, "F": 13.3}}, "ground_state": {"method": "r²SCAN", "program": "our DFT code", "energy_above_hull_meV_per_atom": 30, "magnetic_order": "none"}, "notes_on_the_results": {"notes": ["The remaining notes are on the crystal's structure and ground state.", "Another structure of this formula, one from the Materials Project in space group Cc, lies 26 meV per atom below the crystal."]}, "run_times": {"this_property": ["Our DFT code, r²SCAN single point with Bader charges (24 atoms, 160 k-points): 57 s on 16 vCPUs (Intel Xeon)."]}}